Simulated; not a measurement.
{"formula": "Sc5C", "space_group": "R-3m", "property": "magnetic ground state among collinear orders", "method": {"name": "r²SCAN", "program": "dft", "known_error": "On metals with no moment on V to Ni or in an f shell in our tests, it told rightly whether a magnet has a net moment or is an antiferromagnet in 4 of 7, gave moments to 7 of 18 that have no magnetic order, and made weak magnets' moments several times too large. Its competing phases and elements may have used one too. Put on one zero, their energies agreed within 0.13 meV per atom in nine of ten, but about one magnetic run in fifty ended in another state."}, "notes": ["The moments are spins alone, and a site's is that within a sphere whose radius is about 0.4 of its atom's shortest bond.", "A label such as Sc1 counts that element's sites, in the structure's order.", "The polarisation is averaged over about 0.1 eV.", "r²SCAN can give a metal moments that are too large, or that the real one lacks, and can choose the wrong order."], "caution": "Some of these results are doubtful; see the notes after them.", "structure": {"cell": {"a": 3.326, "c": 40.743}, "sites": [["Sc", "3a", 0, 0, 0], ["Sc", "6c", 0, 0, 0.1967], ["Sc", "6c", 0, 0, 0.3985], ["C", "3b", 0, 0, 0.5]], "relaxed_in": "r²SCAN", "starting_structure": "a calculated one, made by putting other elements into a structure from the Materials Project or the Crystallography Open Database and relaxing it with the learned potential PET-OMat"}, "values": {"magnetic_order": "ferromagnetic", "kind_of_order_is_decided_in_this_method": false, "net_moment_μB_per_formula_unit": 2.35, "magnetisation_T": 0.21, "site_moments_μB": {"Sc1": 0.66, "Sc2": -0.04, "Sc3": 0.54}, "spin_polarisation_at_fermi_level_percent": 6, "list_of_orders": [{"order": "parallel spins", "energy_meV_per_magnetic_atom": 0}, {"order": "spins opposed in none of the Sc1–Sc3 pairs at 3.28 Å, none of the Sc3–Sc3 pairs at 5.64 Å and all at 8.27 Å", "energy_meV_per_magnetic_atom": 1.8}, {"order": "spins opposed in all of the Sc3–Sc3 pairs at 5.64 Å and all at 8.27 Å (0.6 μB on only 2/3 of the Sc)", "energy_meV_per_magnetic_atom": 3.8}, {"order": "spins opposed in all of the Sc1–Sc3 pairs at 3.28 Å, none of the Sc3–Sc3 pairs at 5.64 Å and none at 8.27 Å (0.3 μB on Sc)", "energy_meV_per_magnetic_atom": 45}]}, "ground_state": {"method": "r²SCAN", "program": "dft", "energy_above_hull_meV_per_atom": 38}, "notes_on_the_results": {"notes": ["By their coarse meshes of k-points, the list's energies can be several meV off.", "The magnetic order is undecided, since the lowest states are too close to rank with confidence. One of them has opposed spins and no net moment, and the values are for another.", "This is the lowest state found from 11 collinear starts. The list's distances and energies, per magnetic atom, are from rougher runs with fewer k-points, on the structure relaxed from parallel spins. With the full k-points, and relaxed only where that promised a gain, the best other state lies 1.9 meV per magnetic atom higher. The list leaves out further states, from +13.9 up. The atoms that count as magnetic here are 3/5 of the Sc."]}}